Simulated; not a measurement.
{"formula": "Ba4Pu3MoO12", "space_group": "Im-3m", "property": "relaxed structure and formation energy", "method": {"name": "r²SCAN", "program": "dft", "known_error": "On compounds of Pa to Cm in our tests, with or without rVV10, it missed over 50 measured formation enthalpies by 0.07 to 0.08 eV per atom and 147 volumes by 2.2% on average."}, "notes": ["A learned potential took the relaxation's first steps, and DFT finished it. No distortion of lower symmetry was looked for, except any that an order of spins or orbitals brings, so the crystal may be unstable against one.", "The values with spin–orbit coupling rest on a further run, with no atom moved and the spins started along c. All the others leave it out. With Pa to Cm we haven't tested the coupling's effect on the formation energy against measurement, and it can differ much between functionals and between programs.", "The hull is built from a list of measured and predicted phases of these elements, in the same method. Most of those were relaxed by a learned potential and then loosely by DFT, which in a few left the potential's cell as it was.", "In our tests the cohesive energies of 22 transition metals missed by 0.4 eV per atom on average, and a compound carries its elements' errors in proportion.", "In our tests the cohesive energies of Th to Cm missed by up to 1 eV per atom.", "The density takes Pu's mass number as 244.", "A label such as O1 counts that element's sites, in the structure's order.", "The formation energy is relative to bcc Ba, distorted δ-Pu (not its usual form, antiferromagnetic in r²SCAN, unlike the real metal), bcc Mo and O₂ molecules.", "Our list of phases has no other structure of this formula, so none was compared.", "A partly filled 5f shell has several states in r²SCAN, and a calculation can end in one that is up to 0.1 eV per atom above the lowest, with another gap and another ranking of the magnetic orders.", "The moments on plutonium are the spins alone, without the orbital moment, which opposes the spin and is usually as large or larger. The real moments on plutonium, and their order, may be quite different, or they may vanish.", "Plutonium has no stable isotope, so this crystal is radioactive.", "r²SCAN can choose the wrong magnetic order, or give one to a crystal that really has none."], "values": {"formation_energy_eV_per_atom": -3.1, "energy_above_hull_meV_per_atom": 66, "cohesive_energy_eV_per_atom": 5.98, "band_gap_eV": 0.37, "density_g_per_cm3": 8.09, "volume_Å3_per_atom": 16.11, "magnetic_order": "ferrimagnetic", "kind_of_order_is_decided_in_this_method": true, "net_moment_μB_per_formula_unit": 6.0, "formation_energy_with_spin_orbit_eV_per_atom": -3.123, "band_gap_with_spin_orbit_eV": 0.27, "dimensions_of_bonding": 3, "is_polar": false, "nearest_neighbours_Å": {"Mo–O": 2.05, "Pu–O": 2.16, "Ba–O": 3.05}, "neighbours": {"Ba": "12 O (6 at 3.05 and 6 at 3.06 Å) [BaO₁₂ cuboctahedron]", "Pu": "6 O (4 at 2.16 and 2 at 2.26 Å) [PuO₆ octahedron]", "Mo": "6 O at 2.05 Å [MoO₆ octahedron]", "O1": "2 Pu at 2.16 Å (180° apart) and 4 Ba at 3.05 Å", "O2": "1 Mo at 2.05 Å, 1 Pu at 2.26 Å and 4 Ba at 3.06 Å"}, "shortest_distances_of_other_pairs_Å": {"Ba–Pu": 3.74, "Ba–Mo": 3.74}, "lowest_mixture_of_other_formulas": [{"formula": "BaPuO3", "space_group": "Pnma", "share_of_atoms": 0.75, "formation_energy_eV_per_atom": -3.34, "structure_is_from": "the Materials Project"}, {"formula": "BaMoO3", "space_group": "Pm-3m", "share_of_atoms": 0.25, "formation_energy_eV_per_atom": -2.642, "structure_is_from": "the Materials Project"}], "energy_above_that_mixture_meV_per_atom": 66}, "structure": {"cell": {"a": 8.638}, "sites": [["Ba", "8c", 0.25, 0.25, 0.25], ["Pu", "6b", 0, 0.5, 0.5], ["Mo", "2a", 0, 0, 0], ["O", "12d", 0.25, 0, 0.5], ["O", "12e", 0.2379, 0, 0]], "relaxed_in": "r²SCAN", "before_relaxation": {"source": "a calculated one from the Alexandria database", "space_group": "Im-3m", "cell": {"a": 8.699}, "sites": [["Ba", "8c", 0.25, 0.25, 0.25], ["Pu", "6b", 0, 0.5, 0.5], ["Mo", "2a", 0, 0, 0], ["O", "12d", 0.25, 0, 0.5], ["O", "12e", 0.2491, 0, 0]]}}, "notes_on_the_results": {"notes": ["Through its 12 O, Ba shares faces with 6 Ba, 6 Pu and 2 Mo, and corners with 12 Ba. Through its 6 O, Pu shares faces with 8 Ba, and corners with 4 Pu (Pu–O–Pu 180°) and 2 Mo. Through its 6 O, Mo shares faces with 8 Ba, and corners with 6 Pu.", "In its magnetic order, a distortion strains the crystal by up to 0.6% and shifts atoms by up to 0.04 Å, which is averaged out in the structure that is given. Before that averaging, Mo has 6 O (4 at 2.03 and 2 at 2.11 Å); 2/3 of Pu has 6 O (2 at 2.15, 2 at 2.17 and 2 at 2.28 Å) and 1/3 has 6 O (4 at 2.16 and 2 at 2.24 Å).", "Whether the band gap is direct is left open, since the calculated cell is nearly 4 copies of a smaller one, whose bands it folds together. r²SCAN puts the filled 5f levels of plutonium too high and the empty ones too low, so the real gap may be much wider than r²SCAN's, as it was by 1.5 to 2 eV in our tests of three dioxides.", "Spin–orbit coupling changes the gap by at most a third, and on average narrows the direct gaps by under a third of the least one, so the bands are taken not to be inverted by it."]}, "run_times": {"relaxation_and_ground_state": ["The learned potential PET-OMat, first guess at the structure, which DFT may not use (20 atoms): 9 s on 4 vCPUs (Intel Xeon).", "r²SCAN single point, 11 runs (20 atoms, spin-polarised): from 36 s (3×3×3 k-mesh) to 6.4 min (4×4×4 k-mesh, light settings) on 4 vCPUs (Intel Xeon), summing to 25 min.", "r²SCAN single point, 14 runs (spin-polarised): from 16 s (20 atoms, 5×5×5 k-mesh, light settings) to 2.7 min (20 atoms, 4×4×4 k-mesh, light settings) on 16 vCPUs (Intel Xeon), summing to 11 min.", "r²SCAN relaxation, 7 runs (20 atoms, spin-polarised): from 67 s (5×5×5 k-mesh, 2 steps) to 2.8 min (5×5×5 k-mesh, 7 steps) on 16 vCPUs, summing to 13 min.", "r²SCAN single point with band energies, 4 runs (20 atoms, spin-polarised): from 52 s (32 k-points, bands at 13 k-points) to 71 s (5×5×5 k-mesh, bands at 61 k-points) on 16 vCPUs (Intel Xeon), summing to 4.0 min.", "r²SCAN+SOC single point with band energies, 2 runs (20 atoms, 32 k-points): 4.0 min (bands at 13 k-points) and 8.0 min (with a search for the band edges over many further k-points) on 16 vCPUs (Intel Xeon).", "Together these used 13 vCPU-hours."]}}